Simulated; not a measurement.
{"material": "amorphous La₀.₆Al₀.₄O₁.₀₉N₀.₂₇ on GaN", "family": "amorphous insulators on GaN and silicon carbide", "design": {"channel": "GaN", "host": "La", "guest": "Al", "share": 0.4, "nitrogen": 0.2}, "what": "one periodic stack of amorphous La₀.₆Al₀.₄O₁.₀₉N₀.₂₇ and GaN(0001), with two interfaces", "formula": "Al18Ga120La28H18N134O57", "method": "Quenched from the melt with the learned potential PET-MAD, and partly relaxed in r²SCAN with the channel's inner planes held. The barriers use this stack's line-up, HSE06 edges for the channel, and dielectric-dependent PBE0 edges for the vibrating glass. The channel is two mirrored halves, whose backs are capped with hydrogen and face each other across a gap.", "check_against_measurements": {"summary": "Barriers for holes were compared with 18 photoemission values from three groups, mostly of simple oxides on GaN. A change of insulator within one group's values was 0.63 eV off, against 1.03 eV for predicting no change, but among the metal oxides alone it was hardly better than predicting no change. Barriers for electrons failed the same check (1.6 eV off, no better than no change), and oxynitrides, the interface's own dipole and the other properties are unchecked.", "properties": {"barrier for holes": {"bar": "missed, with an error in a change of 0.63 eV, where 0.5 was allowed and predicting no change gives 1.03", "least_change_taken_as_resolved": "0.65 eV"}}, "failed": {"barrier for electrons": "an error in a change of 1.63 eV, against a bar of 0.50 and 1.60 for predicting no change"}}, "known_limit": "Against 12 measured cases on GaN and SiC, ten of this method's conduction edges were within about 0.8 eV, as often high as low. MgO's was about 3 eV too low, and that of an oxide of Al and Ti 1.5 eV too high. So a change in the barrier for electrons between insulators was no better than predicting none.", "caveats": ["By our own rule, a cell is partly crystallised if its cations' strongest Bragg peak is over half a perfect crystal's. Glassy ones have 0.15 to 0.4 of it, and some lie between.", "The hybrid's gaps of these glasses can miss those of real films by about 2 eV either way. Silica's is 9.9 eV against a measured 8.9 (Afanas'ev and Stesmans, 2000), and MgO's barriers on GaN are 2.3 eV for holes and 0.1 for electrons, against a measured 1.2 and 2.8 (Supardan and colleagues, 2019)."], "against_photoemission": "This very pair wasn't compared. In the check's La₂O₃ on GaN, the barrier for holes is 0.97 eV below one group's measured value. Nitrogen moves the valence edge, and this design may miss by another amount.", "quench_ps": 13.8, "partly_crystallised": false, "strongest_bragg_peak_of_the_cations": 0.23, "barriers_ev": {"electrons": 1.463, "holes": -0.186}, "r2scan_gap_at_one_k_point_ev": 0.984, "largest_force_left_ev_angstrom": 0.316, "structure_from_learned_potential": {"lattice_angstrom": [[9.567, 5.524, 0.0], [-9.567, 5.524, 0.0], [0.0, 0.0, 47.716]], "sites_fractional": [["Ga", 0.9984, 0.5017, 0.5842], ["Ga", 0.1692, 0.8376, 0.5797], ["Ga", 0.0016, 0.0026, 0.5902], ["Ga", 0.1684, 0.3375, 0.5861], ["Ga", 0.3321, 0.667, 0.5881], ["Ga", 0.3348, 0.1748, 0.5879], ["Ga", 0.5077, 0.5068, 0.5873], ["Ga", 0.6678, 0.8385, 0.5894], ["Ga", 0.5076, 0.0072, 0.593], ["Ga", 0.6687, 0.3345, 0.5835], ["Ga", 0.8361, 0.6693, 0.5904], ["Ga", 0.8376, 0.1702, 0.5908], ["N", 0.1679, 0.6693, 0.5731], ["N", 0.3392, 0.0066, 0.5763], ["N", 0.1658, 0.1689, 0.5747], ["N", 0.3368, 0.5037, 0.5743], ["N", 0.4983, 0.8361, 0.5762], ["N", 0.5012, 0.3373, 0.5733], ["N", 0.6724, 0.6743, 0.5753], ["N", 0.8363, 0.0031, 0.5758], ["N", 0.6706, 0.1655, 0.5745], ["N", 0.8353, 0.5058, 0.5726], ["N", 0.0011, 0.8367, 0.5745], ["N", 0.0006, 0.3338, 0.5744], ["Ga", 0.1673, 0.6656, 0.5319], ["Ga", 0.3376, 0.0035, 0.5334], ["Ga", 0.1659, 0.1661, 0.5337], ["Ga", 0.3342, 0.5006, 0.5333], ["Ga", 0.5004, 0.8343, 0.5347], ["Ga", 0.4999, 0.3343, 0.5328], ["Ga", 0.6678, 0.6682, 0.5341], ["Ga", 0.8336, 0.0006, 0.5345], ["Ga", 0.6676, 0.1652, 0.5339], ["Ga", 0.8333, 0.5016, 0.5325], ["Ga", 0.9973, 0.8335, 0.5331], ["Ga", 0.9989, 0.3315, 0.5332], ["N", 0.0, 0.5, 0.5202], ["N", 0.1667, 0.8333, 0.5202], ["N", 0.0, 0.0, 0.5202], ["N", 0.1667, 0.3333, 0.5202], ["N", 0.3333, 0.6667, 0.5202], ["N", 0.3333, 0.1667, 0.5202], ["N", 0.5, 0.5, 0.5202], ["N", 0.6667, 0.8333, 0.5202], ["N", 0.5, 0.0, 0.5202], ["N", 0.6667, 0.3333, 0.5202], ["N", 0.8333, 0.6667, 0.5202], ["N", 0.8333, 0.1667, 0.5202], ["Ga", 0.0, 0.5, 0.4792], ["Ga", 0.1667, 0.8333, 0.4792], ["Ga", 0.0, 0.0, 0.4792], ["Ga", 0.1667, 0.3333, 0.4792], ["Ga", 0.3333, 0.6667, 0.4792], ["Ga", 0.3333, 0.1667, 0.4792], ["Ga", 0.5, 0.5, 0.4792], ["Ga", 0.6667, 0.8333, 0.4792], ["Ga", 0.5, 0.0, 0.4792], ["Ga", 0.6667, 0.3333, 0.4792], ["Ga", 0.8333, 0.6667, 0.4792], ["Ga", 0.8333, 0.1667, 0.4792], ["N", 0.1667, 0.6667, 0.4657], ["N", 0.3333, 1.0, 0.4657], ["N", 0.1667, 0.1667, 0.4657], ["N", 0.3333, 0.5, 0.4657], ["N", 0.5, 0.8333, 0.4657], ["N", 0.5, 0.3333, 0.4657], ["N", 0.6667, 0.6667, 0.4657], ["N", 0.8333, 1.0, 0.4657], ["N", 0.6667, 0.1667, 0.4657], ["N", 0.8333, 0.5, 0.4657], ["N", 0.0, 0.8333, 0.4657], ["N", 1.0, 0.3333, 0.4657], ["Ga", 0.1667, 0.6667, 0.4247], ["Ga", 0.3333, 1.0, 0.4247], ["Ga", 0.1667, 0.1667, 0.4247], ["Ga", 0.3333, 0.5, 0.4247], ["Ga", 0.5, 0.8333, 0.4247], ["Ga", 0.5, 0.3333, 0.4247], ["Ga", 0.6667, 0.6667, 0.4247], ["Ga", 0.8333, 1.0, 0.4247], ["Ga", 0.6667, 0.1667, 0.4247], ["Ga", 0.8333, 0.5, 0.4247], ["Ga", 0.0, 0.8333, 0.4247], ["Ga", 1.0, 0.3333, 0.4247], ["N", 0.0, 0.5, 0.4113], ["N", 0.1667, 0.8333, 0.4113], ["N", 0.0, 0.0, 0.4113], ["N", 0.1667, 0.3333, 0.4113], ["N", 0.3333, 0.6667, 0.4113], ["N", 0.3333, 0.1667, 0.4113], ["N", 0.5, 0.5, 0.4113], ["N", 0.6667, 0.8333, 0.4113], ["N", 0.5, 0.0, 0.4113], ["N", 0.6667, 0.3333, 0.4113], ["N", 0.8333, 0.6667, 0.4113], ["N", 0.8333, 0.1667, 0.4113], ["Ga", 0.0, 0.5, 0.3703], ["Ga", 0.1667, 0.8333, 0.3703], ["Ga", 0.0, 0.0, 0.3703], ["Ga", 0.1667, 0.3333, 0.3703], ["Ga", 0.3333, 0.6667, 0.3703], ["Ga", 0.3333, 0.1667, 0.3703], ["Ga", 0.5, 0.5, 0.3703], ["Ga", 0.6667, 0.8333, 0.3703], ["Ga", 0.5, 0.0, 0.3703], ["Ga", 0.6667, 0.3333, 0.3703], ["Ga", 0.8333, 0.6667, 0.3703], ["Ga", 0.8333, 0.1667, 0.3703], ["N", 0.1667, 0.6667, 0.3569], ["N", 0.3333, 1.0, 0.3569], ["N", 0.1667, 0.1667, 0.3569], ["N", 0.3333, 0.5, 0.3569], ["N", 0.5, 0.8333, 0.3569], ["N", 0.5, 0.3333, 0.3569], ["N", 0.6667, 0.6667, 0.3569], ["N", 0.8333, 1.0, 0.3569], ["N", 0.6667, 0.1667, 0.3569], ["N", 0.8333, 0.5, 0.3569], ["N", 0.0, 0.8333, 0.3569], ["N", 1.0, 0.3333, 0.3569], ["H", 0.3333, 1.0, 0.3355], ["H", 0.1667, 0.1667, 0.3355], ["H", 0.3333, 0.5, 0.3355], ["H", 0.5, 0.8333, 0.3355], ["H", 0.6667, 0.6667, 0.3355], ["H", 0.6667, 0.1667, 0.3355], ["H", 0.8333, 0.5, 0.3355], ["H", 0.0, 0.8333, 0.3355], ["H", 1.0, 0.3333, 0.3355], ["Ga", 0.9949, 0.4923, 0.0089], ["Ga", 0.1699, 0.8395, 0.0011], ["Ga", 0.996, 0.9982, 0.0007], ["Ga", 0.1745, 0.3526, 0.0002], ["Ga", 0.323, 0.6435, 0.9991], ["Ga", 0.3274, 0.1661, 0.9985], ["Ga", 0.507, 0.4955, 0.0026], ["Ga", 0.6549, 0.8212, 0.9988], ["Ga", 0.4947, 0.9964, 0.9961], ["Ga", 0.6639, 0.3237, 0.0032], ["Ga", 0.8376, 0.6627, 0.0006], ["Ga", 0.835, 0.1602, 0.9973], ["N", 0.164, 0.665, 0.0117], ["N", 0.3343, 0.002, 0.0132], ["N", 0.1616, 0.1725, 0.0118], ["N", 0.3442, 0.4996, 0.0165], ["N", 0.4864, 0.8242, 0.0111], ["N", 0.4971, 0.3251, 0.0151], ["N", 0.6726, 0.6651, 0.0136], ["N", 0.8252, 0.9913, 0.0122], ["N", 0.6664, 0.155, 0.0123], ["N", 0.8297, 0.4944, 0.0153], ["N", 0.0024, 0.8344, 0.0141], ["N", 0.9963, 0.3263, 0.0145], ["Ga", 0.1691, 0.6691, 0.0552], ["Ga", 0.3352, 0.0018, 0.0541], ["Ga", 0.1668, 0.1677, 0.0537], ["Ga", 0.3349, 0.5001, 0.056], ["Ga", 0.4985, 0.833, 0.0531], ["Ga", 0.4986, 0.3319, 0.0552], ["Ga", 0.6674, 0.6672, 0.0545], ["Ga", 0.8318, 0.9987, 0.0537], ["Ga", 0.6665, 0.1634, 0.0538], ["Ga", 0.8309, 0.4997, 0.0562], ["Ga", 0.0003, 0.8339, 0.0548], ["Ga", 0.9991, 0.3291, 0.0556], ["N", 0.0, 0.5, 0.0678], ["N", 0.1667, 0.8333, 0.0678], ["N", 0.0, 0.0, 0.0678], ["N", 0.1667, 0.3333, 0.0678], ["N", 0.3333, 0.6667, 0.0678], ["N", 0.3333, 0.1667, 0.0678], ["N", 0.5, 0.5, 0.0678], ["N", 0.6667, 0.8333, 0.0678], ["N", 0.5, 0.0, 0.0678], ["N", 0.6667, 0.3333, 0.0678], ["N", 0.8333, 0.6667, 0.0678], ["N", 0.8333, 0.1667, 0.0678], ["Ga", 0.0, 0.5, 0.1089], ["Ga", 0.1667, 0.8333, 0.1089], ["Ga", 0.0, 0.0, 0.1089], ["Ga", 0.1667, 0.3333, 0.1089], ["Ga", 0.3333, 0.6667, 0.1089], ["Ga", 0.3333, 0.1667, 0.1089], ["Ga", 0.5, 0.5, 0.1089], ["Ga", 0.6667, 0.8333, 0.1089], ["Ga", 0.5, 0.0, 0.1089], ["Ga", 0.6667, 0.3333, 0.1089], ["Ga", 0.8333, 0.6667, 0.1089], ["Ga", 0.8333, 0.1667, 0.1089], ["N", 0.1667, 0.6667, 0.1223], ["N", 0.3333, 1.0, 0.1223], ["N", 0.1667, 0.1667, 0.1223], ["N", 0.3333, 0.5, 0.1223], ["N", 0.5, 0.8333, 0.1223], ["N", 0.5, 0.3333, 0.1223], ["N", 0.6667, 0.6667, 0.1223], ["N", 0.8333, 1.0, 0.1223], ["N", 0.6667, 0.1667, 0.1223], ["N", 0.8333, 0.5, 0.1223], ["N", 0.0, 0.8333, 0.1223], ["N", 1.0, 0.3333, 0.1223], ["Ga", 0.1667, 0.6667, 0.1633], ["Ga", 0.3333, 1.0, 0.1633], ["Ga", 0.1667, 0.1667, 0.1633], ["Ga", 0.3333, 0.5, 0.1633], ["Ga", 0.5, 0.8333, 0.1633], ["Ga", 0.5, 0.3333, 0.1633], ["Ga", 0.6667, 0.6667, 0.1633], ["Ga", 0.8333, 1.0, 0.1633], ["Ga", 0.6667, 0.1667, 0.1633], ["Ga", 0.8333, 0.5, 0.1633], ["Ga", 0.0, 0.8333, 0.1633], ["Ga", 1.0, 0.3333, 0.1633], ["N", 0.0, 0.5, 0.1767], ["N", 0.1667, 0.8333, 0.1767], ["N", 0.0, 0.0, 0.1767], ["N", 0.1667, 0.3333, 0.1767], ["N", 0.3333, 0.6667, 0.1767], ["N", 0.3333, 0.1667, 0.1767], ["N", 0.5, 0.5, 0.1767], ["N", 0.6667, 0.8333, 0.1767], ["N", 0.5, 0.0, 0.1767], ["N", 0.6667, 0.3333, 0.1767], ["N", 0.8333, 0.6667, 0.1767], ["N", 0.8333, 0.1667, 0.1767], ["Ga", 0.0, 0.5, 0.2177], ["Ga", 0.1667, 0.8333, 0.2177], ["Ga", 0.0, 0.0, 0.2177], ["Ga", 0.1667, 0.3333, 0.2177], ["Ga", 0.3333, 0.6667, 0.2177], ["Ga", 0.3333, 0.1667, 0.2177], ["Ga", 0.5, 0.5, 0.2177], ["Ga", 0.6667, 0.8333, 0.2177], ["Ga", 0.5, 0.0, 0.2177], ["Ga", 0.6667, 0.3333, 0.2177], ["Ga", 0.8333, 0.6667, 0.2177], ["Ga", 0.8333, 0.1667, 0.2177], ["N", 0.1667, 0.6667, 0.2311], ["N", 0.3333, 1.0, 0.2311], ["N", 0.1667, 0.1667, 0.2311], ["N", 0.3333, 0.5, 0.2311], ["N", 0.5, 0.8333, 0.2311], ["N", 0.5, 0.3333, 0.2311], ["N", 0.6667, 0.6667, 0.2311], ["N", 0.8333, 1.0, 0.2311], ["N", 0.6667, 0.1667, 0.2311], ["N", 0.8333, 0.5, 0.2311], ["N", 0.0, 0.8333, 0.2311], ["N", 1.0, 0.3333, 0.2311], ["H", 0.3333, 1.0, 0.2525], ["H", 0.1667, 0.1667, 0.2525], ["H", 0.3333, 0.5, 0.2525], ["H", 0.5, 0.8333, 0.2525], ["H", 0.6667, 0.6667, 0.2525], ["H", 0.6667, 0.1667, 0.2525], ["H", 0.8333, 0.5, 0.2525], ["H", 0.0, 0.8333, 0.2525], ["H", 1.0, 0.3333, 0.2525], ["O", 0.6888, 0.3492, 0.6213], ["O", 0.0777, 0.9269, 0.8274], ["Al", 0.7885, 0.5376, 0.6978], ["O", 0.5715, 0.3398, 0.9183], ["La", 0.7735, 0.567, 0.9097], ["O", 0.7942, 0.4288, 0.6701], ["O", 0.1092, 0.8325, 0.7385], ["Al", 0.1531, 0.4353, 0.7655], ["O", 0.7299, 0.0859, 0.7394], ["O", 0.2262, 0.5238, 0.735], ["La", 0.4335, 0.5837, 0.9337], ["N", 0.1109, 0.0141, 0.692], ["O", 0.1773, 0.8592, 0.9597], ["O", 0.0215, 0.9961, 0.628], ["La", 0.1694, 0.5293, 0.8281], ["O", 0.4502, 0.9226, 0.7317], ["O", 0.5681, 0.6143, 0.7547], ["La", 0.8604, 0.2972, 0.7012], ["N", 0.2079, 0.4786, 0.9672], ["Al", 0.6049, 0.0166, 0.7115], ["Al", 0.499, 0.833, 0.816], ["O", 0.6564, 0.9882, 0.9066], ["O", 0.2224, 0.2085, 0.8598], ["La", 0.7297, 0.8669, 0.7641], ["La", 0.0754, 0.9505, 0.8784], ["O", 0.8282, 0.8431, 0.8545], ["Al", 0.3766, 0.2426, 0.7656], ["O", 0.9914, 0.9753, 0.9615], ["O", 0.9477, 0.967, 0.7404], ["La", 0.0617, 0.8388, 0.6548], ["O", 0.332, 0.5091, 0.8582], ["O", 0.6299, 0.6773, 0.9047], ["O", 0.0607, 0.2458, 0.7646], ["N", 0.8416, 0.6654, 0.8033], ["La", 0.5362, 0.2339, 0.6559], ["O", 0.6127, 0.78, 0.9616], ["O", 0.4762, 0.0096, 0.9572], ["Al", 0.3446, 0.3681, 0.6378], ["O", 0.2616, 0.2322, 0.7382], ["N", 0.2407, 0.8345, 0.6825], ["La", 0.4083, 0.8056, 0.6607], ["O", 0.5786, 0.1473, 0.6955], ["O", 0.8878, 0.9711, 0.8], ["N", 0.3302, 0.024, 0.9034], ["La", 0.7982, 0.4662, 0.8324], ["O", 0.3254, 0.793, 0.8093], ["Al", 0.5053, 0.3214, 0.9525], ["O", 0.8501, 0.1579, 0.6303], ["O", 0.0162, 0.2182, 0.7074], ["La", 0.3986, 0.4773, 0.7113], ["O", 0.6309, 0.9751, 0.7969], ["La", 0.5178, 0.0742, 0.7725], ["La", 0.1267, 0.6446, 0.7143], ["Al", 0.8913, 0.835, 0.8203], ["O", 0.658, 0.3241, 0.9654], ["O", 0.0018, 0.5391, 0.8593], ["O", 0.1835, 0.3644, 0.6266], ["La", 0.8156, 0.0845, 0.8617], ["O", 0.8691, 0.1679, 0.9587], ["O", 0.893, 0.6647, 0.9641], ["Al", 0.4625, 0.5449, 0.785], ["O", 0.6099, 0.4904, 0.6949], ["N", 0.9545, 0.7978, 0.9135], ["O", 0.6644, 0.8556, 0.6284], ["La", 0.7112, 0.4777, 0.7619], ["N", 0.8647, 0.4807, 0.7263], ["O", 0.3418, 0.214, 0.6256], ["N", 0.5318, 0.0266, 0.6322], ["O", 0.0384, 0.4727, 0.7852], ["Al", 0.3306, 0.021, 0.9428], ["O", 0.9734, 0.0739, 0.901], ["Al", 0.1351, 0.4929, 0.6405], ["La", 0.1425, 0.8339, 0.7884], ["La", 0.7806, 0.8966, 0.9278], ["O", 0.2829, 0.4754, 0.7906], ["O", 0.3065, 0.6925, 0.9187], ["O", 0.4735, 0.6585, 0.6817], ["La", 0.4412, 0.253, 0.8804], ["O", 0.5482, 0.8622, 0.8516], ["Al", 0.9948, 0.8715, 0.7164], ["O", 0.4995, 0.5094, 0.6264], ["Al", 0.6911, 0.0189, 0.6427], ["O", 0.5354, 0.6956, 0.8071], ["Al", 0.0073, 0.8314, 0.9492], ["N", 0.329, 0.1736, 0.9589], ["O", 0.9908, 0.4897, 0.6234], ["Al", 0.9453, 0.4005, 0.8844], ["N", 0.2954, 0.0678, 0.782], ["La", 0.5892, 0.6553, 0.8552], ["O", 0.3122, 0.3529, 0.9078], ["O", 0.2796, 0.6435, 0.6257], ["Al", 0.22, 0.3542, 0.8766], ["Al", 0.0731, 0.1511, 0.734], ["O", 0.5217, 0.2579, 0.7471], ["O", 0.0944, 0.4766, 0.6756], ["La", 0.1406, 0.1665, 0.8115], ["La", 0.6762, 0.6878, 0.66], ["O", 0.3133, 0.3246, 0.6727], ["La", 0.7098, 0.2046, 0.9289], ["N", 0.7676, 0.2557, 0.877], ["N", 0.849, 0.6579, 0.6292], ["La", 0.0636, 0.1601, 0.664], ["O", 0.0793, 0.3612, 0.8927], ["N", 0.8836, 0.7277, 0.6928], ["O", 0.9182, 0.4594, 0.9182], ["N", 0.0016, 0.2585, 0.8292], ["La", 0.4314, 0.8819, 0.8914], ["La", 0.3114, 0.033, 0.7139], ["La", 0.1077, 0.2212, 0.9368], ["O", 0.6461, 0.4786, 0.8643], ["O", 0.6746, 0.979, 0.6802], ["O", 0.7121, 0.3074, 0.7944], ["La", 0.8647, 0.2185, 0.7893], ["Al", 0.8385, 0.4914, 0.6357], ["O", 0.5154, 0.477, 0.9641], ["La", 0.1117, 0.6061, 0.9428], ["O", 0.4616, 0.3854, 0.7898]]}, "structure_after_r2scan": {"lattice_angstrom": [[9.567, 5.524, 0.0], [-9.567, 5.524, 0.0], [0.0, 0.0, 47.716]], "sites_fractional": [["Ga", 0.9992, 0.5012, 0.5849], ["Ga", 0.1683, 0.8366, 0.5802], ["Ga", 0.0018, 0.0046, 0.5899], ["Ga", 0.1683, 0.3373, 0.5866], ["Ga", 0.3345, 0.6689, 0.5882], ["Ga", 0.336, 0.1746, 0.5888], ["Ga", 0.5053, 0.5057, 0.5882], ["Ga", 0.6676, 0.8372, 0.5885], ["Ga", 0.5052, 0.0056, 0.5936], ["Ga", 0.669, 0.334, 0.5854], ["Ga", 0.8334, 0.6672, 0.591], ["Ga", 0.8359, 0.1682, 0.5905], ["N", 0.1679, 0.6687, 0.5733], ["N", 0.3379, 0.0062, 0.5763], ["N", 0.1682, 0.1704, 0.5748], ["N", 0.336, 0.5037, 0.5743], ["N", 0.4986, 0.8366, 0.5756], ["N", 0.5027, 0.3377, 0.574], ["N", 0.6702, 0.6716, 0.5752], ["N", 0.8362, 0.0029, 0.5751], ["N", 0.6693, 0.1656, 0.5749], ["N", 0.8352, 0.5039, 0.5732], ["N", 0.0001, 0.8364, 0.5748], ["N", 0.0004, 0.3332, 0.5745], ["Ga", 0.1673, 0.6655, 0.5324], ["Ga", 0.3376, 0.0037, 0.5338], ["Ga", 0.1665, 0.1666, 0.534], ["Ga", 0.3342, 0.5006, 0.5336], ["Ga", 0.5002, 0.8346, 0.5347], ["Ga", 0.5004, 0.3345, 0.5335], ["Ga", 0.6673, 0.6676, 0.5343], ["Ga", 0.8336, 0.0007, 0.5344], ["Ga", 0.6673, 0.1655, 0.5344], ["Ga", 0.833, 0.5011, 0.5332], ["Ga", 0.997, 0.8334, 0.5335], ["Ga", 0.9989, 0.3315, 0.5336], ["N", 0.0, 0.5, 0.5202], ["N", 0.1667, 0.8333, 0.5202], ["N", 0.0, 0.0, 0.5202], ["N", 0.1667, 0.3333, 0.5202], ["N", 0.3333, 0.6667, 0.5202], ["N", 0.3333, 0.1667, 0.5202], ["N", 0.5, 0.5, 0.5202], ["N", 0.6667, 0.8333, 0.5202], ["N", 0.5, 0.0, 0.5202], ["N", 0.6667, 0.3333, 0.5202], ["N", 0.8333, 0.6667, 0.5202], ["N", 0.8333, 0.1667, 0.5202], ["Ga", 0.0, 0.5, 0.4792], ["Ga", 0.1667, 0.8333, 0.4792], ["Ga", 0.0, 0.0, 0.4792], ["Ga", 0.1667, 0.3333, 0.4792], ["Ga", 0.3333, 0.6667, 0.4792], ["Ga", 0.3333, 0.1667, 0.4792], ["Ga", 0.5, 0.5, 0.4792], ["Ga", 0.6667, 0.8333, 0.4792], ["Ga", 0.5, 0.0, 0.4792], ["Ga", 0.6667, 0.3333, 0.4792], ["Ga", 0.8333, 0.6667, 0.4792], ["Ga", 0.8333, 0.1667, 0.4792], ["N", 0.1667, 0.6667, 0.4657], ["N", 0.3333, 1.0, 0.4657], ["N", 0.1667, 0.1667, 0.4657], ["N", 0.3333, 0.5, 0.4657], ["N", 0.5, 0.8333, 0.4657], ["N", 0.5, 0.3333, 0.4657], ["N", 0.6667, 0.6667, 0.4657], ["N", 0.8333, 1.0, 0.4657], ["N", 0.6667, 0.1667, 0.4657], ["N", 0.8333, 0.5, 0.4657], ["N", 0.0, 0.8333, 0.4657], ["N", 1.0, 0.3333, 0.4657], ["Ga", 0.1667, 0.6667, 0.4247], ["Ga", 0.3333, 1.0, 0.4247], ["Ga", 0.1667, 0.1667, 0.4247], ["Ga", 0.3333, 0.5, 0.4247], ["Ga", 0.5, 0.8333, 0.4247], ["Ga", 0.5, 0.3333, 0.4247], ["Ga", 0.6667, 0.6667, 0.4247], ["Ga", 0.8333, 1.0, 0.4247], ["Ga", 0.6667, 0.1667, 0.4247], ["Ga", 0.8333, 0.5, 0.4247], ["Ga", 0.0, 0.8333, 0.4247], ["Ga", 1.0, 0.3333, 0.4247], ["N", 0.0, 0.5, 0.4113], ["N", 0.1667, 0.8333, 0.4113], ["N", 0.0, 0.0, 0.4113], ["N", 0.1667, 0.3333, 0.4113], ["N", 0.3333, 0.6667, 0.4113], ["N", 0.3333, 0.1667, 0.4113], ["N", 0.5, 0.5, 0.4113], ["N", 0.6667, 0.8333, 0.4113], ["N", 0.5, 0.0, 0.4113], ["N", 0.6667, 0.3333, 0.4113], ["N", 0.8333, 0.6667, 0.4113], ["N", 0.8333, 0.1667, 0.4113], ["Ga", 0.0, 0.5, 0.3703], ["Ga", 0.1667, 0.8333, 0.3703], ["Ga", 0.0, 0.0, 0.3703], ["Ga", 0.1667, 0.3333, 0.3703], ["Ga", 0.3333, 0.6667, 0.3703], ["Ga", 0.3333, 0.1667, 0.3703], ["Ga", 0.5, 0.5, 0.3703], ["Ga", 0.6667, 0.8333, 0.3703], ["Ga", 0.5, 0.0, 0.3703], ["Ga", 0.6667, 0.3333, 0.3703], ["Ga", 0.8333, 0.6667, 0.3703], ["Ga", 0.8333, 0.1667, 0.3703], ["N", 0.1667, 0.6667, 0.3569], ["N", 0.3333, 1.0, 0.3569], ["N", 0.1667, 0.1667, 0.3569], ["N", 0.3333, 0.5, 0.3569], ["N", 0.5, 0.8333, 0.3569], ["N", 0.5, 0.3333, 0.3569], ["N", 0.6667, 0.6667, 0.3569], ["N", 0.8333, 1.0, 0.3569], ["N", 0.6667, 0.1667, 0.3569], ["N", 0.8333, 0.5, 0.3569], ["N", 0.0, 0.8333, 0.3569], ["N", 1.0, 0.3333, 0.3569], ["H", 0.3333, 1.0, 0.3355], ["H", 0.1667, 0.1667, 0.3355], ["H", 0.3333, 0.5, 0.3355], ["H", 0.5, 0.8333, 0.3355], ["H", 0.6667, 0.6667, 0.3355], ["H", 0.6667, 0.1667, 0.3355], ["H", 0.8333, 0.5, 0.3355], ["H", 0.0, 0.8333, 0.3355], ["H", 1.0, 0.3333, 0.3355], ["Ga", 0.0149, 0.4967, 0.0002], ["Ga", 0.1715, 0.8376, 0.0018], ["Ga", 0.9969, 0.9957, 0.0003], ["Ga", 0.1691, 0.3555, 0.0011], ["Ga", 0.3184, 0.6504, 0.9993], ["Ga", 0.3295, 0.1664, 0.998], ["Ga", 0.502, 0.4945, 0.0021], ["Ga", 0.6495, 0.817, 0.9994], ["Ga", 0.4956, 0.9984, 0.9968], ["Ga", 0.668, 0.3286, 0.002], ["Ga", 0.8346, 0.6624, 0.9996], ["Ga", 0.8347, 0.1587, 0.9979], ["N", 0.166, 0.6705, 0.0146], ["N", 0.3348, 0.0038, 0.0134], ["N", 0.1621, 0.1735, 0.011], ["N", 0.3416, 0.5023, 0.0157], ["N", 0.4872, 0.8271, 0.0118], ["N", 0.4989, 0.3271, 0.0147], ["N", 0.6688, 0.6619, 0.0137], ["N", 0.8246, 0.9875, 0.0119], ["N", 0.6674, 0.1579, 0.0122], ["N", 0.8414, 0.4977, 0.0122], ["N", 0.0018, 0.8329, 0.0137], ["N", 0.9924, 0.3245, 0.0148], ["Ga", 0.1668, 0.6675, 0.055], ["Ga", 0.3347, 0.0014, 0.0541], ["Ga", 0.1667, 0.1683, 0.0534], ["Ga", 0.3348, 0.5008, 0.0556], ["Ga", 0.4975, 0.8329, 0.0533], ["Ga", 0.4992, 0.332, 0.0548], ["Ga", 0.6673, 0.6664, 0.0544], ["Ga", 0.8318, 0.9984, 0.0535], ["Ga", 0.6667, 0.1643, 0.0535], ["Ga", 0.8352, 0.5001, 0.0538], ["Ga", 0.0002, 0.8331, 0.0545], ["Ga", 0.9981, 0.3317, 0.055], ["N", 0.0, 0.5, 0.0678], ["N", 0.1667, 0.8333, 0.0678], ["N", 0.0, 0.0, 0.0678], ["N", 0.1667, 0.3333, 0.0678], ["N", 0.3333, 0.6667, 0.0678], ["N", 0.3333, 0.1667, 0.0678], ["N", 0.5, 0.5, 0.0678], ["N", 0.6667, 0.8333, 0.0678], ["N", 0.5, 0.0, 0.0678], ["N", 0.6667, 0.3333, 0.0678], ["N", 0.8333, 0.6667, 0.0678], ["N", 0.8333, 0.1667, 0.0678], ["Ga", 0.0, 0.5, 0.1089], ["Ga", 0.1667, 0.8333, 0.1089], ["Ga", 0.0, 0.0, 0.1089], ["Ga", 0.1667, 0.3333, 0.1089], ["Ga", 0.3333, 0.6667, 0.1089], ["Ga", 0.3333, 0.1667, 0.1089], ["Ga", 0.5, 0.5, 0.1089], ["Ga", 0.6667, 0.8333, 0.1089], ["Ga", 0.5, 0.0, 0.1089], ["Ga", 0.6667, 0.3333, 0.1089], ["Ga", 0.8333, 0.6667, 0.1089], ["Ga", 0.8333, 0.1667, 0.1089], ["N", 0.1667, 0.6667, 0.1223], ["N", 0.3333, 1.0, 0.1223], ["N", 0.1667, 0.1667, 0.1223], ["N", 0.3333, 0.5, 0.1223], ["N", 0.5, 0.8333, 0.1223], ["N", 0.5, 0.3333, 0.1223], ["N", 0.6667, 0.6667, 0.1223], ["N", 0.8333, 1.0, 0.1223], ["N", 0.6667, 0.1667, 0.1223], ["N", 0.8333, 0.5, 0.1223], ["N", 0.0, 0.8333, 0.1223], ["N", 1.0, 0.3333, 0.1223], ["Ga", 0.1667, 0.6667, 0.1633], ["Ga", 0.3333, 1.0, 0.1633], ["Ga", 0.1667, 0.1667, 0.1633], ["Ga", 0.3333, 0.5, 0.1633], ["Ga", 0.5, 0.8333, 0.1633], ["Ga", 0.5, 0.3333, 0.1633], ["Ga", 0.6667, 0.6667, 0.1633], ["Ga", 0.8333, 1.0, 0.1633], ["Ga", 0.6667, 0.1667, 0.1633], ["Ga", 0.8333, 0.5, 0.1633], ["Ga", 0.0, 0.8333, 0.1633], ["Ga", 1.0, 0.3333, 0.1633], ["N", 0.0, 0.5, 0.1767], ["N", 0.1667, 0.8333, 0.1767], ["N", 0.0, 0.0, 0.1767], ["N", 0.1667, 0.3333, 0.1767], ["N", 0.3333, 0.6667, 0.1767], ["N", 0.3333, 0.1667, 0.1767], ["N", 0.5, 0.5, 0.1767], ["N", 0.6667, 0.8333, 0.1767], ["N", 0.5, 0.0, 0.1767], ["N", 0.6667, 0.3333, 0.1767], ["N", 0.8333, 0.6667, 0.1767], ["N", 0.8333, 0.1667, 0.1767], ["Ga", 0.0, 0.5, 0.2177], ["Ga", 0.1667, 0.8333, 0.2177], ["Ga", 0.0, 0.0, 0.2177], ["Ga", 0.1667, 0.3333, 0.2177], ["Ga", 0.3333, 0.6667, 0.2177], ["Ga", 0.3333, 0.1667, 0.2177], ["Ga", 0.5, 0.5, 0.2177], ["Ga", 0.6667, 0.8333, 0.2177], ["Ga", 0.5, 0.0, 0.2177], ["Ga", 0.6667, 0.3333, 0.2177], ["Ga", 0.8333, 0.6667, 0.2177], ["Ga", 0.8333, 0.1667, 0.2177], ["N", 0.1667, 0.6667, 0.2311], ["N", 0.3333, 1.0, 0.2311], ["N", 0.1667, 0.1667, 0.2311], ["N", 0.3333, 0.5, 0.2311], ["N", 0.5, 0.8333, 0.2311], ["N", 0.5, 0.3333, 0.2311], ["N", 0.6667, 0.6667, 0.2311], ["N", 0.8333, 1.0, 0.2311], ["N", 0.6667, 0.1667, 0.2311], ["N", 0.8333, 0.5, 0.2311], ["N", 0.0, 0.8333, 0.2311], ["N", 1.0, 0.3333, 0.2311], ["H", 0.3333, 1.0, 0.2525], ["H", 0.1667, 0.1667, 0.2525], ["H", 0.3333, 0.5, 0.2525], ["H", 0.5, 0.8333, 0.2525], ["H", 0.6667, 0.6667, 0.2525], ["H", 0.6667, 0.1667, 0.2525], ["H", 0.8333, 0.5, 0.2525], ["H", 0.0, 0.8333, 0.2525], ["H", 1.0, 0.3333, 0.2525], ["O", 0.6941, 0.3481, 0.6232], ["O", 0.0807, 0.9408, 0.8242], ["Al", 0.7775, 0.5368, 0.6975], ["O", 0.5709, 0.358, 0.917], ["La", 0.7817, 0.5714, 0.9053], ["O", 0.8218, 0.4444, 0.672], ["O", 0.0979, 0.8399, 0.7387], ["Al", 0.1116, 0.4425, 0.7712], ["O", 0.7223, 0.0613, 0.7378], ["O", 0.1789, 0.5228, 0.7395], ["La", 0.4352, 0.5833, 0.9296], ["N", 0.0907, 0.0107, 0.6923], ["O", 0.1801, 0.8502, 0.9609], ["O", 0.022, 0.0075, 0.6276], ["La", 0.1769, 0.5428, 0.8349], ["O", 0.4437, 0.9203, 0.7219], ["O", 0.5298, 0.6015, 0.7544], ["La", 0.8641, 0.3079, 0.7079], ["N", 0.1737, 0.5002, 0.971], ["Al", 0.6126, 0.0094, 0.7079], ["Al", 0.4933, 0.8415, 0.817], ["O", 0.6712, 0.9854, 0.909], ["O", 0.2263, 0.1997, 0.8609], ["La", 0.7102, 0.8633, 0.767], ["La", 0.0912, 0.944, 0.8782], ["O", 0.8451, 0.8366, 0.8571], ["Al", 0.3666, 0.2411, 0.7664], ["O", 0.0022, 0.9737, 0.9607], ["O", 0.9321, 0.9695, 0.7436], ["La", 0.0413, 0.8412, 0.6553], ["O", 0.3418, 0.4958, 0.8585], ["O", 0.637, 0.683, 0.9042], ["O", 0.0072, 0.2539, 0.7677], ["N", 0.8088, 0.6833, 0.8022], ["La", 0.5464, 0.2484, 0.6593], ["O", 0.5958, 0.7699, 0.9624], ["O", 0.4799, 0.0085, 0.9579], ["Al", 0.3387, 0.3604, 0.6391], ["O", 0.222, 0.227, 0.7478], ["N", 0.2205, 0.8369, 0.6808], ["La", 0.3938, 0.805, 0.6643], ["O", 0.6198, 0.1669, 0.6965], ["O", 0.8641, 0.9874, 0.8066], ["N", 0.3456, 0.0303, 0.9032], ["La", 0.8147, 0.4973, 0.8262], ["O", 0.316, 0.7936, 0.8203], ["Al", 0.4987, 0.3231, 0.9509], ["O", 0.8418, 0.1515, 0.6295], ["O", 0.0202, 0.2278, 0.7098], ["La", 0.3556, 0.4676, 0.7122], ["O", 0.5999, 0.9732, 0.7932], ["La", 0.5493, 0.1109, 0.7624], ["La", 0.1049, 0.6506, 0.7137], ["Al", 0.8938, 0.8531, 0.8206], ["O", 0.6487, 0.3237, 0.9644], ["O", 0.9829, 0.5347, 0.8615], ["O", 0.182, 0.3629, 0.6268], ["La", 0.8327, 0.0678, 0.8661], ["O", 0.8637, 0.1559, 0.9591], ["O", 0.8603, 0.6818, 0.9614], ["Al", 0.4306, 0.5377, 0.7857], ["O", 0.5993, 0.4711, 0.6881], ["N", 0.0078, 0.7723, 0.9125], ["O", 0.6621, 0.8503, 0.6269], ["La", 0.6912, 0.4963, 0.7605], ["N", 0.8467, 0.4879, 0.7286], ["O", 0.3489, 0.2144, 0.6265], ["N", 0.5234, 0.0194, 0.6329], ["O", 0.0165, 0.4876, 0.7956], ["Al", 0.3346, 0.016, 0.9428], ["O", 0.9862, 0.0585, 0.9035], ["Al", 0.1446, 0.4989, 0.6407], ["La", 0.1652, 0.8517, 0.7891], ["La", 0.7779, 0.8911, 0.9329], ["O", 0.2525, 0.4717, 0.7927], ["O", 0.3214, 0.6946, 0.9089], ["O", 0.4603, 0.6532, 0.6855], ["La", 0.4534, 0.258, 0.8783], ["O", 0.5805, 0.879, 0.8499], ["Al", 0.9761, 0.8756, 0.718], ["O", 0.4898, 0.5061, 0.627], ["Al", 0.683, 0.01, 0.6414], ["O", 0.5104, 0.6936, 0.8066], ["Al", 0.0149, 0.8265, 0.9485], ["N", 0.3271, 0.1668, 0.9581], ["O", 0.9968, 0.4917, 0.6241], ["Al", 0.9275, 0.3818, 0.8826], ["N", 0.3254, 0.0663, 0.7779], ["La", 0.5965, 0.6567, 0.852], ["O", 0.3026, 0.3468, 0.9088], ["O", 0.2872, 0.6491, 0.6258], ["Al", 0.2139, 0.3444, 0.8766], ["Al", 0.0416, 0.1568, 0.7406], ["O", 0.5021, 0.2873, 0.7423], ["O", 0.1269, 0.4962, 0.6766], ["La", 0.1554, 0.1976, 0.8131], ["La", 0.658, 0.685, 0.6616], ["O", 0.2996, 0.3169, 0.6739], ["La", 0.7104, 0.203, 0.9301], ["N", 0.7562, 0.2268, 0.8756], ["N", 0.8414, 0.6527, 0.6296], ["La", 0.0472, 0.1608, 0.6655], ["O", 0.0777, 0.3665, 0.8922], ["N", 0.8624, 0.7279, 0.6952], ["O", 0.8995, 0.4404, 0.9168], ["N", 0.0254, 0.2711, 0.8353], ["La", 0.4581, 0.9041, 0.8879], ["La", 0.2883, 0.0277, 0.7134], ["La", 0.1165, 0.2092, 0.9383], ["O", 0.6522, 0.4814, 0.8611], ["O", 0.6726, 0.9618, 0.6777], ["O", 0.7032, 0.3177, 0.7915], ["La", 0.8442, 0.2093, 0.803], ["Al", 0.8449, 0.4935, 0.6369], ["O", 0.483, 0.4639, 0.964], ["La", 0.1167, 0.6198, 0.9298], ["O", 0.4283, 0.377, 0.7922]]}, "definitions": "The barrier for holes is the channel's valence edge less the insulator's, and that for electrons is the insulator's conduction edge less the channel's. By our own rule, the glass's valence edge passes over one filled level for every 20 anions, which in oxides usually puts it 0.2 to 0.7 eV under the highest, and with nitrogen can put it further. Its conduction edge passes over up to as many empty levels that are spread over fewer than ten atoms.", "run_times": ["r²SCAN and HSE06 on the channel's crystal (4 atoms): 11 s on 16 vCPUs (Intel Xeon).", "melt, quench and vibrations of the glass with PET-MAD, 6 runs (104 atoms): 927 to 2,038 s each on 4 vCPUs (AMD EPYC, Intel Xeon).", "r²SCAN relaxation of the glass in the DFT code, 6 runs (104 atoms): 175 to 790 s each on 16 vCPUs (AMD EPYC, Intel Xeon).", "levels of the glass in the DFT code, once with HSE06 and twice with dielectric-dependent PBE0, 6 runs (104 atoms): 253 to 510 s each on 16 vCPUs (AMD EPYC, Intel Xeon).", "melt and quench of the insulator on the channel with PET-MAD, 10 runs (285 atoms): 691 to 1,553 s each on 16 vCPUs (AMD EPYC, Intel Xeon).", "r²SCAN relaxation of the stack in the DFT code, 10 runs (375 atoms): 500 to 1,918 s each on 16 vCPUs (AMD EPYC, Intel Xeon)."]}